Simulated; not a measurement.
{"formula": "LaAu2As2", "space_group": "Cmcm", "property": "electric field gradients and quadrupole couplings", "method": {"name": "r²SCAN", "program": "dft", "known_error": "These runs use's own PAW data, which differ from the ground state's."}, "notes": ["The gradients are for atoms at rest. Vzz is the tensor's principal value of largest size. A coupling is the size of eQVzz/h, for the isotope's tabulated quadrupole moment Q (Stone, IAEA, INDC(NDS)-0833, 2021). A site's number counts its element's sites in the structure's order.", "Spin–orbit coupling is left out, which can move the gradients at and beside Au. In our tests it moved some heavy elements' by next to nothing, and Bi's in Bi₂Se₃ by over half."], "caution": "Some of these results are doubtful; see the notes after them.", "structure": {"cell": {"a": 4.152, "b": 25.141, "c": 4.123}, "sites": [["La", "4c", 0, 0.154, 0.25], ["Au", "4c", 0, 0.5403, 0.25], ["Au", "4c", 0, 0.9562, 0.25], ["As", "4c", 0, 0.3874, 0.25], ["As", "4c", 0, 0.7502, 0.25]], "relaxed_in": "r²SCAN", "starting_structure": "a calculated one from the Alexandria database"}, "values": {"sites": {"La": {"Vzz_1e21_V_per_m2": 0.51, "asymmetry": 0.03, "isotope": "139La", "quadrupole_coupling_size_MHz": 2.56, "highest_NQR_line_MHz": 0.548}, "Au1": {"Vzz_1e21_V_per_m2": -4.56, "asymmetry": 0.8, "Vzz_axis": "along c", "isotope": "197Au", "quadrupole_coupling_size_MHz": 60.3, "highest_NQR_line_MHz": 33.2}, "Au2": {"Vzz_1e21_V_per_m2": 7.38, "asymmetry": 0.91, "Vzz_axis": "along c", "isotope": "197Au", "quadrupole_coupling_size_MHz": 97.7, "highest_NQR_line_MHz": 55.2}, "As1": {"Vzz_1e21_V_per_m2": 16.9, "asymmetry": 0.0, "isotope": "75As", "quadrupole_coupling_size_MHz": 127, "highest_NQR_line_MHz": 63.6}, "As2": {"Vzz_1e21_V_per_m2": -31.2, "asymmetry": 0.01, "isotope": "75As", "quadrupole_coupling_size_MHz": 235, "highest_NQR_line_MHz": 118}}}, "ground_state": {"method": "r²SCAN", "program": "dft", "energy_above_hull_meV_per_atom": 41, "magnetic_order": "none"}, "notes_on_the_results": {"notes": ["By Löwdin's projections in the DFT code, Au1's d orbitals hold 9.71 electrons, and dxy + dx²−y² − (dxz + dyz)/2 − dz² is +0.02, with z along the axis of Vzz; Au2's d orbitals hold 9.72 electrons, and dxy + dx²−y² − (dxz + dyz)/2 − dz² is −0.05, with z along the axis of Vzz. These counts move charge from anions to cations, so they compare only between sites with like neighbours, and to about 0.03 electron. A positive imbalance makes Vzz more positive, but uneven p orbitals, which aren't counted, often outweigh it.", "The gradient at Au1 and Au2 is less sure than the known error says. Those of linear gold(I) were 11 to 38% too small, and those of square-planar gold(III) up to 1.9 mm/s off, most of all where the measured one is near zero.", "At La, As1 and As2, a coarser mesh of k-points may change the gradient by up to a quarter, or by 0.04 × 10²¹ V/m² where it is small.", "Where the asymmetry is near 1, Vzz's sign and axis say little."]}, "run_times": {"this_property": ["r²SCAN single point with electric field gradients (10 atoms, 1,920 k-points): 1.8 min on 16 vCPUs (Intel Xeon).", "r²SCAN single point with electric field gradients on a coarser k-mesh as a check (10 atoms, 864 k-points): 81 s on 4 vCPUs (Intel Xeon).", "r²SCAN single point (10 atoms, 384 k-points): 55 s on 4 vCPUs (Intel Xeon).", "Together these used 38 vCPU-minutes."]}}